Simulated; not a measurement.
{"material": "amorphous Dy₀.₇Ga₀.₃O₁.₅ on GaN", "family": "amorphous insulators on GaN and silicon carbide", "design": {"channel": "GaN", "host": "Dy", "guest": "Ga", "share": 0.3, "nitrogen": 0}, "what": "one periodic stack of amorphous Dy₀.₇Ga₀.₃O₁.₅ and GaN(0001), with two interfaces", "formula": "Dy31Ga133H18N120O75", "method": "Quenched from the melt with the learned potential PET-MAD, and partly relaxed in r²SCAN (our DFT code) with the channel's inner planes held. The barriers use this stack's line-up, HSE06 edges for the channel, and dielectric-dependent PBE0 edges for the vibrating glass. The channel is two mirrored halves, whose backs are capped with hydrogen and face each other across a gap.", "check_against_measurements": {"summary": "Barriers for holes were compared with 18 photoemission values from three groups, mostly of simple oxides on GaN. A change of insulator within one group's values was 0.63 eV off, against 1.03 eV for predicting no change, but among the metal oxides alone it was hardly better than predicting no change. Barriers for electrons failed the same check (1.6 eV off, no better than no change), and oxynitrides, the interface's own dipole and the other properties are unchecked.", "properties": {"barrier for holes": {"bar": "missed, with an error in a change of 0.63 eV, where 0.5 was allowed and predicting no change gives 1.03", "least_change_taken_as_resolved": "0.65 eV"}}, "failed": {"barrier for electrons": "an error in a change of 1.63 eV, against a bar of 0.50 and 1.60 for predicting no change"}}, "caveats": ["The learned potential treated Dy as Y. DFT has Dy with its 4f shell in the core, so the edges leave out any 4f levels.", "The hybrid's gaps of these glasses can miss those of real films by about 2 eV either way. Silica's is 9.9 eV against a measured 8.9 (Afanas'ev and Stesmans, 2000), and MgO's barriers on GaN are 2.3 eV for holes and 0.1 for electrons, against a measured 1.2 and 2.8 (Supardan and colleagues, 2019)."], "caution": "Some of these results are doubtful; see the notes after them.", "quench_ps": 13.8, "barriers_ev": {"electrons": 1.217, "holes": 1.096}, "r2scan_gap_at_one_k_point_ev": 2.277, "largest_force_left_ev_angstrom": 0.243, "structure_from_learned_potential": {"lattice_angstrom": [[9.567, 5.524, 0.0], [-9.567, 5.524, 0.0], [0.0, 0.0, 46.341]], "sites_fractional": [["Ga", 0.0049, 0.5054, 0.6043], ["Ga", 0.1662, 0.8368, 0.6076], ["Ga", 0.0051, 0.0062, 0.6054], ["Ga", 0.1669, 0.338, 0.6047], ["Ga", 0.3329, 0.6705, 0.6052], ["Ga", 0.3367, 0.1713, 0.6065], ["Ga", 0.5087, 0.5074, 0.6043], ["Ga", 0.6657, 0.8369, 0.6045], ["Ga", 0.5012, 0.006, 0.6075], ["Ga", 0.6664, 0.3361, 0.6057], ["Ga", 0.8358, 0.6719, 0.6055], ["Ga", 0.8402, 0.1693, 0.6055], ["N", 0.1689, 0.674, 0.5914], ["N", 0.3338, 0.0028, 0.5929], ["N", 0.1707, 0.1721, 0.5917], ["N", 0.3375, 0.5049, 0.592], ["N", 0.4995, 0.8385, 0.5918], ["N", 0.5013, 0.3355, 0.5914], ["N", 0.6721, 0.674, 0.5908], ["N", 0.836, 0.0014, 0.5917], ["N", 0.6701, 0.1697, 0.5929], ["N", 0.8344, 0.5034, 0.5922], ["N", 0.0016, 0.8374, 0.5919], ["N", 0.0022, 0.338, 0.5905], ["Ga", 0.1671, 0.6683, 0.5495], ["Ga", 0.3333, 0.9999, 0.5504], ["Ga", 0.1674, 0.1673, 0.5496], ["Ga", 0.3338, 0.5006, 0.5496], ["Ga", 0.4997, 0.8344, 0.5497], ["Ga", 0.4998, 0.333, 0.5494], ["Ga", 0.6678, 0.6678, 0.5491], ["Ga", 0.834, 0.0002, 0.5495], ["Ga", 0.6669, 0.1667, 0.5502], ["Ga", 0.8333, 0.5004, 0.5497], ["Ga", 0.0005, 0.8338, 0.5498], ["Ga", 0.0002, 0.3337, 0.549], ["N", 0.0, 0.5, 0.5356], ["N", 0.1667, 0.8333, 0.5356], ["N", 0.0, 0.0, 0.5356], ["N", 0.1667, 0.3333, 0.5356], ["N", 0.3333, 0.6667, 0.5356], ["N", 0.3333, 0.1667, 0.5356], ["N", 0.5, 0.5, 0.5356], ["N", 0.6667, 0.8333, 0.5356], ["N", 0.5, 0.0, 0.5356], ["N", 0.6667, 0.3333, 0.5356], ["N", 0.8333, 0.6667, 0.5356], ["N", 0.8333, 0.1667, 0.5356], ["Ga", 0.0, 0.5, 0.4934], ["Ga", 0.1667, 0.8333, 0.4934], ["Ga", 0.0, 0.0, 0.4934], ["Ga", 0.1667, 0.3333, 0.4934], ["Ga", 0.3333, 0.6667, 0.4934], ["Ga", 0.3333, 0.1667, 0.4934], ["Ga", 0.5, 0.5, 0.4934], ["Ga", 0.6667, 0.8333, 0.4934], ["Ga", 0.5, 0.0, 0.4934], ["Ga", 0.6667, 0.3333, 0.4934], ["Ga", 0.8333, 0.6667, 0.4934], ["Ga", 0.8333, 0.1667, 0.4934], ["N", 0.1667, 0.6667, 0.4796], ["N", 0.3333, 1.0, 0.4796], ["N", 0.1667, 0.1667, 0.4796], ["N", 0.3333, 0.5, 0.4796], ["N", 0.5, 0.8333, 0.4796], ["N", 0.5, 0.3333, 0.4796], ["N", 0.6667, 0.6667, 0.4796], ["N", 0.8333, 1.0, 0.4796], ["N", 0.6667, 0.1667, 0.4796], ["N", 0.8333, 0.5, 0.4796], ["N", 0.0, 0.8333, 0.4796], ["N", 1.0, 0.3333, 0.4796], ["Ga", 0.1667, 0.6667, 0.4373], ["Ga", 0.3333, 1.0, 0.4373], ["Ga", 0.1667, 0.1667, 0.4373], ["Ga", 0.3333, 0.5, 0.4373], ["Ga", 0.5, 0.8333, 0.4373], ["Ga", 0.5, 0.3333, 0.4373], ["Ga", 0.6667, 0.6667, 0.4373], ["Ga", 0.8333, 1.0, 0.4373], ["Ga", 0.6667, 0.1667, 0.4373], ["Ga", 0.8333, 0.5, 0.4373], ["Ga", 0.0, 0.8333, 0.4373], ["Ga", 1.0, 0.3333, 0.4373], ["N", 0.0, 0.5, 0.4235], ["N", 0.1667, 0.8333, 0.4235], ["N", 0.0, 0.0, 0.4235], ["N", 0.1667, 0.3333, 0.4235], ["N", 0.3333, 0.6667, 0.4235], ["N", 0.3333, 0.1667, 0.4235], ["N", 0.5, 0.5, 0.4235], ["N", 0.6667, 0.8333, 0.4235], ["N", 0.5, 0.0, 0.4235], ["N", 0.6667, 0.3333, 0.4235], ["N", 0.8333, 0.6667, 0.4235], ["N", 0.8333, 0.1667, 0.4235], ["Ga", 0.0, 0.5, 0.3813], ["Ga", 0.1667, 0.8333, 0.3813], ["Ga", 0.0, 0.0, 0.3813], ["Ga", 0.1667, 0.3333, 0.3813], ["Ga", 0.3333, 0.6667, 0.3813], ["Ga", 0.3333, 0.1667, 0.3813], ["Ga", 0.5, 0.5, 0.3813], ["Ga", 0.6667, 0.8333, 0.3813], ["Ga", 0.5, 0.0, 0.3813], ["Ga", 0.6667, 0.3333, 0.3813], ["Ga", 0.8333, 0.6667, 0.3813], ["Ga", 0.8333, 0.1667, 0.3813], ["N", 0.1667, 0.6667, 0.3675], ["N", 0.3333, 1.0, 0.3675], ["N", 0.1667, 0.1667, 0.3675], ["N", 0.3333, 0.5, 0.3675], ["N", 0.5, 0.8333, 0.3675], ["N", 0.5, 0.3333, 0.3675], ["N", 0.6667, 0.6667, 0.3675], ["N", 0.8333, 1.0, 0.3675], ["N", 0.6667, 0.1667, 0.3675], ["N", 0.8333, 0.5, 0.3675], ["N", 0.0, 0.8333, 0.3675], ["N", 1.0, 0.3333, 0.3675], ["H", 0.3333, 1.0, 0.3455], ["H", 0.1667, 0.1667, 0.3455], ["H", 0.3333, 0.5, 0.3455], ["H", 0.5, 0.8333, 0.3455], ["H", 0.6667, 0.6667, 0.3455], ["H", 0.6667, 0.1667, 0.3455], ["H", 0.8333, 0.5, 0.3455], ["H", 0.0, 0.8333, 0.3455], ["H", 1.0, 0.3333, 0.3455], ["Ga", 0.9926, 0.4949, 0.0002], ["Ga", 0.1701, 0.8308, 0.9996], ["Ga", 0.0032, 0.9992, 0.9982], ["Ga", 0.165, 0.3345, 0.9984], ["Ga", 0.3357, 0.6612, 0.998], ["Ga", 0.334, 0.1667, 0.9976], ["Ga", 0.4995, 0.4927, 0.9991], ["Ga", 0.6682, 0.8313, 0.0079], ["Ga", 0.5009, 0.9963, 0.0036], ["Ga", 0.6632, 0.3255, 0.0012], ["Ga", 0.8343, 0.6654, 0.9998], ["Ga", 0.8385, 0.1654, 0.0005], ["N", 0.1686, 0.6631, 0.0124], ["N", 0.3326, 0.9996, 0.0139], ["N", 0.1675, 0.1673, 0.0122], ["N", 0.3345, 0.4966, 0.0132], ["N", 0.4984, 0.8258, 0.0148], ["N", 0.4975, 0.3282, 0.014], ["N", 0.666, 0.6626, 0.0137], ["N", 0.837, 0.9969, 0.0144], ["N", 0.6702, 0.1622, 0.015], ["N", 0.8278, 0.4975, 0.0145], ["N", 0.0028, 0.8323, 0.013], ["N", 1.0, 0.3326, 0.0145], ["Ga", 0.1671, 0.6662, 0.0553], ["Ga", 0.3322, 0.0006, 0.056], ["Ga", 0.1675, 0.1674, 0.0549], ["Ga", 0.3332, 0.4993, 0.0553], ["Ga", 0.4978, 0.8316, 0.0573], ["Ga", 0.4991, 0.3321, 0.0558], ["Ga", 0.6665, 0.6638, 0.0567], ["Ga", 0.8361, 0.0017, 0.0569], ["Ga", 0.668, 0.167, 0.0566], ["Ga", 0.8329, 0.4996, 0.0562], ["Ga", 0.0007, 0.8336, 0.0555], ["Ga", 0.0008, 0.3338, 0.0561], ["N", 0.0, 0.5, 0.0699], ["N", 0.1667, 0.8333, 0.0699], ["N", 0.0, 0.0, 0.0699], ["N", 0.1667, 0.3333, 0.0699], ["N", 0.3333, 0.6667, 0.0699], ["N", 0.3333, 0.1667, 0.0699], ["N", 0.5, 0.5, 0.0699], ["N", 0.6667, 0.8333, 0.0699], ["N", 0.5, 0.0, 0.0699], ["N", 0.6667, 0.3333, 0.0699], ["N", 0.8333, 0.6667, 0.0699], ["N", 0.8333, 0.1667, 0.0699], ["Ga", 0.0, 0.5, 0.1121], ["Ga", 0.1667, 0.8333, 0.1121], ["Ga", 0.0, 0.0, 0.1121], ["Ga", 0.1667, 0.3333, 0.1121], ["Ga", 0.3333, 0.6667, 0.1121], ["Ga", 0.3333, 0.1667, 0.1121], ["Ga", 0.5, 0.5, 0.1121], ["Ga", 0.6667, 0.8333, 0.1121], ["Ga", 0.5, 0.0, 0.1121], ["Ga", 0.6667, 0.3333, 0.1121], ["Ga", 0.8333, 0.6667, 0.1121], ["Ga", 0.8333, 0.1667, 0.1121], ["N", 0.1667, 0.6667, 0.1259], ["N", 0.3333, 1.0, 0.1259], ["N", 0.1667, 0.1667, 0.1259], ["N", 0.3333, 0.5, 0.1259], ["N", 0.5, 0.8333, 0.1259], ["N", 0.5, 0.3333, 0.1259], ["N", 0.6667, 0.6667, 0.1259], ["N", 0.8333, 1.0, 0.1259], ["N", 0.6667, 0.1667, 0.1259], ["N", 0.8333, 0.5, 0.1259], ["N", 0.0, 0.8333, 0.1259], ["N", 1.0, 0.3333, 0.1259], ["Ga", 0.1667, 0.6667, 0.1681], ["Ga", 0.3333, 1.0, 0.1681], ["Ga", 0.1667, 0.1667, 0.1681], ["Ga", 0.3333, 0.5, 0.1681], ["Ga", 0.5, 0.8333, 0.1681], ["Ga", 0.5, 0.3333, 0.1681], ["Ga", 0.6667, 0.6667, 0.1681], ["Ga", 0.8333, 1.0, 0.1681], ["Ga", 0.6667, 0.1667, 0.1681], ["Ga", 0.8333, 0.5, 0.1681], ["Ga", 0.0, 0.8333, 0.1681], ["Ga", 1.0, 0.3333, 0.1681], ["N", 0.0, 0.5, 0.1819], ["N", 0.1667, 0.8333, 0.1819], ["N", 0.0, 0.0, 0.1819], ["N", 0.1667, 0.3333, 0.1819], ["N", 0.3333, 0.6667, 0.1819], ["N", 0.3333, 0.1667, 0.1819], ["N", 0.5, 0.5, 0.1819], ["N", 0.6667, 0.8333, 0.1819], ["N", 0.5, 0.0, 0.1819], ["N", 0.6667, 0.3333, 0.1819], ["N", 0.8333, 0.6667, 0.1819], ["N", 0.8333, 0.1667, 0.1819], ["Ga", 0.0, 0.5, 0.2242], ["Ga", 0.1667, 0.8333, 0.2242], ["Ga", 0.0, 0.0, 0.2242], ["Ga", 0.1667, 0.3333, 0.2242], ["Ga", 0.3333, 0.6667, 0.2242], ["Ga", 0.3333, 0.1667, 0.2242], ["Ga", 0.5, 0.5, 0.2242], ["Ga", 0.6667, 0.8333, 0.2242], ["Ga", 0.5, 0.0, 0.2242], ["Ga", 0.6667, 0.3333, 0.2242], ["Ga", 0.8333, 0.6667, 0.2242], ["Ga", 0.8333, 0.1667, 0.2242], ["N", 0.1667, 0.6667, 0.238], ["N", 0.3333, 1.0, 0.238], ["N", 0.1667, 0.1667, 0.238], ["N", 0.3333, 0.5, 0.238], ["N", 0.5, 0.8333, 0.238], ["N", 0.5, 0.3333, 0.238], ["N", 0.6667, 0.6667, 0.238], ["N", 0.8333, 1.0, 0.238], ["N", 0.6667, 0.1667, 0.238], ["N", 0.8333, 0.5, 0.238], ["N", 0.0, 0.8333, 0.238], ["N", 1.0, 0.3333, 0.238], ["H", 0.3333, 1.0, 0.26], ["H", 0.1667, 0.1667, 0.26], ["H", 0.3333, 0.5, 0.26], ["H", 0.5, 0.8333, 0.26], ["H", 0.6667, 0.6667, 0.26], ["H", 0.6667, 0.1667, 0.26], ["H", 0.8333, 0.5, 0.26], ["H", 0.0, 0.8333, 0.26], ["H", 1.0, 0.3333, 0.26], ["O", 0.0282, 0.3578, 0.6923], ["O", 0.538, 0.3969, 0.6926], ["O", 0.1877, 0.8429, 0.9584], ["O", 0.2949, 0.3214, 0.7494], ["O", 0.3032, 0.5231, 0.6932], ["O", 0.3086, 0.5331, 0.793], ["O", 0.1831, 0.6398, 0.7453], ["O", 0.7516, 0.3079, 0.9071], ["O", 0.5815, 0.7729, 0.8545], ["Ga", 0.1138, 0.7151, 0.8816], ["Dy", 0.2274, 0.4463, 0.87], ["O", 0.8333, 0.6752, 0.6466], ["Ga", 0.623, 0.9336, 0.8307], ["O", 0.7243, 0.3234, 0.8426], ["O", 0.8038, 0.0635, 0.8245], ["Dy", 0.7644, 0.477, 0.9359], ["O", 0.9863, 0.6325, 0.8513], ["Dy", 0.9047, 0.4227, 0.8739], ["Dy", 0.5059, 0.178, 0.684], ["O", 0.2896, 0.0084, 0.6966], ["O", 0.3301, 0.6797, 0.6455], ["O", 0.8406, 0.5252, 0.6891], ["Dy", 0.2762, 0.3207, 0.797], ["Dy", 0.5072, 0.1334, 0.7712], ["Dy", 0.7944, 0.58, 0.7994], ["O", 0.6506, 0.2977, 0.9623], ["O", 0.8933, 0.0577, 0.6958], ["O", 0.7167, 0.1779, 0.7723], ["O", 0.541, 0.8308, 0.7986], ["Dy", 0.0171, 0.176, 0.9315], ["O", 0.9658, 0.4905, 0.9616], ["Dy", 0.2917, 0.823, 0.714], ["O", 0.452, 0.0458, 0.9133], ["Ga", 0.1679, 0.5317, 0.669], ["Dy", 0.5485, 0.4616, 0.7392], ["O", 0.9783, 0.3424, 0.7503], ["O", 0.6799, 0.5864, 0.8394], ["O", 0.8452, 0.1425, 0.9615], ["Dy", 0.8092, 0.1359, 0.7306], ["O", 0.0058, 0.9991, 0.9585], ["O", 0.1157, 0.6492, 0.6922], ["O", 0.3368, 0.1716, 0.6468], ["Dy", 0.2138, 0.4572, 0.7361], ["O", 0.613, 0.4687, 0.9013], ["O", 0.5106, 0.4828, 0.9597], ["Dy", 0.8592, 0.8086, 0.7412], ["O", 0.2463, 0.6568, 0.8881], ["O", 0.0412, 0.3581, 0.9005], ["O", 0.4618, 0.2205, 0.7353], ["Dy", 0.2933, 0.9901, 0.8383], ["O", 0.5387, 0.5144, 0.6432], ["Dy", 0.946, 0.9913, 0.8043], ["O", 0.1385, 0.8444, 0.6473], ["O", 0.4661, 0.6187, 0.746], ["Dy", 0.1343, 0.5252, 0.9347], ["O", 0.9056, 0.8499, 0.8942], ["Ga", 0.3551, 0.9977, 0.9471], ["Ga", 0.5781, 0.7685, 0.7232], ["Dy", 0.3538, 0.3851, 0.6692], ["O", 0.8717, 0.179, 0.6444], ["O", 0.4196, 0.191, 0.8691], ["O", 0.0563, 0.2144, 0.7966], ["O", 0.699, 0.2061, 0.7025], ["Ga", 0.9949, 0.6959, 0.672], ["O", 0.1529, 0.1416, 0.9], ["Dy", 0.5997, 0.1559, 0.8756], ["O", 0.3374, 0.1516, 0.9571], ["O", 0.388, 0.166, 0.8076], ["O", 0.3432, 0.6439, 0.9578], ["O", 0.7959, 0.5779, 0.7505], ["Dy", 0.5322, 0.3574, 0.8381], ["O", 0.8369, 0.6762, 0.96], ["Dy", 0.5412, 0.6396, 0.81], ["O", 0.2286, 0.7734, 0.8179], ["Ga", 0.0796, 0.5972, 0.8218], ["O", 0.5679, 0.7213, 0.9148], ["O", 0.7938, 0.7702, 0.791], ["O", 0.0197, 0.0216, 0.6459], ["Ga", 0.0224, 0.1945, 0.6703], ["O", 0.4907, 0.8401, 0.6994], ["Dy", 0.0037, 0.8289, 0.9351], ["O", 0.1655, 0.3493, 0.6447], ["Dy", 0.8445, 0.3343, 0.6681], ["O", 0.0597, 0.4344, 0.8392], ["Dy", 0.2186, 0.1106, 0.7312], ["O", 0.6788, 0.0287, 0.8983], ["O", 0.0197, 0.5181, 0.6439], ["Dy", 0.8246, 0.8643, 0.6721], ["O", 0.3724, 0.4238, 0.8403], ["Ga", 0.0695, 0.9851, 0.8771], ["O", 0.6638, 0.3394, 0.6463], ["O", 0.4988, 0.0009, 0.6479], ["Dy", 0.6724, 0.1305, 0.9389], ["Dy", 0.3352, 0.7411, 0.7813], ["O", 0.0465, 0.9833, 0.761], ["O", 0.1835, 0.9012, 0.884], ["Dy", 0.4885, 0.8363, 0.8915], ["Dy", 0.3928, 0.2775, 0.913], ["O", 0.1783, 0.1809, 0.6897], ["O", 0.146, 0.3454, 0.9592], ["O", 0.4924, 0.9743, 0.9647], ["O", 0.49, 0.9692, 0.8485], ["Ga", 0.1748, 0.018, 0.6658], ["O", 0.3325, 0.4437, 0.9101], ["O", 0.0895, 0.9982, 0.8379], ["O", 0.9563, 0.5198, 0.7915], ["O", 0.7274, 0.9128, 0.7426], ["O", 0.5593, 0.4506, 0.7896], ["Dy", 0.6909, 0.6811, 0.8817], ["Dy", 0.9028, 0.2834, 0.7993], ["Ga", 0.6833, 0.5078, 0.6659], ["O", 0.3708, 0.9266, 0.7556], ["O", 0.983, 0.6092, 0.91], ["O", 0.6483, 0.8373, 0.6445], ["Ga", 0.448, 0.5761, 0.9376], ["Dy", 0.9542, 0.5197, 0.735], ["O", 0.9913, 0.8364, 0.6971], ["Ga", 0.4933, 0.8373, 0.6592], ["O", 0.6872, 0.7041, 0.705]]}, "structure_after_r2scan": {"lattice_angstrom": [[9.567, 5.524, 0.0], [-9.567, 5.524, 0.0], [0.0, 0.0, 46.341]], "sites_fractional": [["Ga", 0.0057, 0.5055, 0.6047], ["Ga", 0.1663, 0.8365, 0.6073], ["Ga", 0.0056, 0.0055, 0.6053], ["Ga", 0.1671, 0.337, 0.6053], ["Ga", 0.3324, 0.6692, 0.6058], ["Ga", 0.3364, 0.1704, 0.607], ["Ga", 0.5077, 0.5061, 0.605], ["Ga", 0.6652, 0.8358, 0.6045], ["Ga", 0.5009, 0.0044, 0.6078], ["Ga", 0.6661, 0.3356, 0.6057], ["Ga", 0.8357, 0.6712, 0.6055], ["Ga", 0.8404, 0.1686, 0.6054], ["N", 0.1696, 0.6735, 0.5916], ["N", 0.3343, 0.0026, 0.593], ["N", 0.1711, 0.1718, 0.5918], ["N", 0.3372, 0.5043, 0.5924], ["N", 0.4987, 0.8372, 0.592], ["N", 0.501, 0.335, 0.5916], ["N", 0.6712, 0.6724, 0.5911], ["N", 0.836, 0.0005, 0.5916], ["N", 0.6697, 0.1688, 0.593], ["N", 0.8348, 0.5029, 0.5923], ["N", 0.0016, 0.8367, 0.5918], ["N", 0.0032, 0.3381, 0.5907], ["Ga", 0.1673, 0.6682, 0.5496], ["Ga", 0.3334, 0.0002, 0.5505], ["Ga", 0.1677, 0.1675, 0.5497], ["Ga", 0.3338, 0.5006, 0.5499], ["Ga", 0.4994, 0.8341, 0.5498], ["Ga", 0.4997, 0.3329, 0.5496], ["Ga", 0.6676, 0.6675, 0.5493], ["Ga", 0.834, 0.0, 0.5495], ["Ga", 0.6668, 0.1666, 0.5503], ["Ga", 0.8334, 0.5003, 0.5498], ["Ga", 0.0004, 0.8337, 0.5498], ["Ga", 0.0005, 0.334, 0.5492], ["N", 0.0, 0.5, 0.5356], ["N", 0.1667, 0.8333, 0.5356], ["N", 0.0, 0.0, 0.5356], ["N", 0.1667, 0.3333, 0.5356], ["N", 0.3333, 0.6667, 0.5356], ["N", 0.3333, 0.1667, 0.5356], ["N", 0.5, 0.5, 0.5356], ["N", 0.6667, 0.8333, 0.5356], ["N", 0.5, 0.0, 0.5356], ["N", 0.6667, 0.3333, 0.5356], ["N", 0.8333, 0.6667, 0.5356], ["N", 0.8333, 0.1667, 0.5356], ["Ga", 0.0, 0.5, 0.4934], ["Ga", 0.1667, 0.8333, 0.4934], ["Ga", 0.0, 0.0, 0.4934], ["Ga", 0.1667, 0.3333, 0.4934], ["Ga", 0.3333, 0.6667, 0.4934], ["Ga", 0.3333, 0.1667, 0.4934], ["Ga", 0.5, 0.5, 0.4934], ["Ga", 0.6667, 0.8333, 0.4934], ["Ga", 0.5, 0.0, 0.4934], ["Ga", 0.6667, 0.3333, 0.4934], ["Ga", 0.8333, 0.6667, 0.4934], ["Ga", 0.8333, 0.1667, 0.4934], ["N", 0.1667, 0.6667, 0.4796], ["N", 0.3333, 1.0, 0.4796], ["N", 0.1667, 0.1667, 0.4796], ["N", 0.3333, 0.5, 0.4796], ["N", 0.5, 0.8333, 0.4796], ["N", 0.5, 0.3333, 0.4796], ["N", 0.6667, 0.6667, 0.4796], ["N", 0.8333, 1.0, 0.4796], ["N", 0.6667, 0.1667, 0.4796], ["N", 0.8333, 0.5, 0.4796], ["N", 0.0, 0.8333, 0.4796], ["N", 1.0, 0.3333, 0.4796], ["Ga", 0.1667, 0.6667, 0.4373], ["Ga", 0.3333, 1.0, 0.4373], ["Ga", 0.1667, 0.1667, 0.4373], ["Ga", 0.3333, 0.5, 0.4373], ["Ga", 0.5, 0.8333, 0.4373], ["Ga", 0.5, 0.3333, 0.4373], ["Ga", 0.6667, 0.6667, 0.4373], ["Ga", 0.8333, 1.0, 0.4373], ["Ga", 0.6667, 0.1667, 0.4373], ["Ga", 0.8333, 0.5, 0.4373], ["Ga", 0.0, 0.8333, 0.4373], ["Ga", 1.0, 0.3333, 0.4373], ["N", 0.0, 0.5, 0.4235], ["N", 0.1667, 0.8333, 0.4235], ["N", 0.0, 0.0, 0.4235], ["N", 0.1667, 0.3333, 0.4235], ["N", 0.3333, 0.6667, 0.4235], ["N", 0.3333, 0.1667, 0.4235], ["N", 0.5, 0.5, 0.4235], ["N", 0.6667, 0.8333, 0.4235], ["N", 0.5, 0.0, 0.4235], ["N", 0.6667, 0.3333, 0.4235], ["N", 0.8333, 0.6667, 0.4235], ["N", 0.8333, 0.1667, 0.4235], ["Ga", 0.0, 0.5, 0.3813], ["Ga", 0.1667, 0.8333, 0.3813], ["Ga", 0.0, 0.0, 0.3813], ["Ga", 0.1667, 0.3333, 0.3813], ["Ga", 0.3333, 0.6667, 0.3813], ["Ga", 0.3333, 0.1667, 0.3813], ["Ga", 0.5, 0.5, 0.3813], ["Ga", 0.6667, 0.8333, 0.3813], ["Ga", 0.5, 0.0, 0.3813], ["Ga", 0.6667, 0.3333, 0.3813], ["Ga", 0.8333, 0.6667, 0.3813], ["Ga", 0.8333, 0.1667, 0.3813], ["N", 0.1667, 0.6667, 0.3675], ["N", 0.3333, 1.0, 0.3675], ["N", 0.1667, 0.1667, 0.3675], ["N", 0.3333, 0.5, 0.3675], ["N", 0.5, 0.8333, 0.3675], ["N", 0.5, 0.3333, 0.3675], ["N", 0.6667, 0.6667, 0.3675], ["N", 0.8333, 1.0, 0.3675], ["N", 0.6667, 0.1667, 0.3675], ["N", 0.8333, 0.5, 0.3675], ["N", 0.0, 0.8333, 0.3675], ["N", 1.0, 0.3333, 0.3675], ["H", 0.3333, 1.0, 0.3455], ["H", 0.1667, 0.1667, 0.3455], ["H", 0.3333, 0.5, 0.3455], ["H", 0.5, 0.8333, 0.3455], ["H", 0.6667, 0.6667, 0.3455], ["H", 0.6667, 0.1667, 0.3455], ["H", 0.8333, 0.5, 0.3455], ["H", 0.0, 0.8333, 0.3455], ["H", 1.0, 0.3333, 0.3455], ["Ga", 0.9903, 0.4944, 0.9995], ["Ga", 0.1668, 0.8296, 0.999], ["Ga", 0.0016, 0.9988, 0.9978], ["Ga", 0.1617, 0.3328, 0.9979], ["Ga", 0.3327, 0.6604, 0.9982], ["Ga", 0.3325, 0.165, 0.9961], ["Ga", 0.4964, 0.4918, 0.9981], ["Ga", 0.6664, 0.8311, 0.0073], ["Ga", 0.4977, 0.9966, 0.0031], ["Ga", 0.6621, 0.3254, 0.0009], ["Ga", 0.8316, 0.6647, 0.9998], ["Ga", 0.834, 0.164, 0.0002], ["N", 0.1665, 0.663, 0.0124], ["N", 0.3293, 0.9991, 0.0135], ["N", 0.1671, 0.1667, 0.0117], ["N", 0.3322, 0.4954, 0.0129], ["N", 0.4967, 0.8265, 0.0144], ["N", 0.495, 0.3275, 0.0133], ["N", 0.6625, 0.6613, 0.0135], ["N", 0.8356, 0.9968, 0.0142], ["N", 0.6674, 0.1616, 0.015], ["N", 0.8264, 0.4973, 0.0144], ["N", 0.0005, 0.8317, 0.0129], ["N", 0.997, 0.3313, 0.0141], ["Ga", 0.1666, 0.6662, 0.0551], ["Ga", 0.3315, 0.0007, 0.0557], ["Ga", 0.1678, 0.1675, 0.0545], ["Ga", 0.3329, 0.4989, 0.0551], ["Ga", 0.4976, 0.8318, 0.057], ["Ga", 0.4984, 0.3319, 0.0553], ["Ga", 0.6659, 0.6635, 0.0564], ["Ga", 0.8359, 0.0017, 0.0566], ["Ga", 0.6677, 0.1669, 0.0565], ["Ga", 0.8327, 0.4995, 0.056], ["Ga", 0.0005, 0.8336, 0.0553], ["Ga", 0.0004, 0.3337, 0.0557], ["N", 0.0, 0.5, 0.0699], ["N", 0.1667, 0.8333, 0.0699], ["N", 0.0, 0.0, 0.0699], ["N", 0.1667, 0.3333, 0.0699], ["N", 0.3333, 0.6667, 0.0699], ["N", 0.3333, 0.1667, 0.0699], ["N", 0.5, 0.5, 0.0699], ["N", 0.6667, 0.8333, 0.0699], ["N", 0.5, 0.0, 0.0699], ["N", 0.6667, 0.3333, 0.0699], ["N", 0.8333, 0.6667, 0.0699], ["N", 0.8333, 0.1667, 0.0699], ["Ga", 0.0, 0.5, 0.1121], ["Ga", 0.1667, 0.8333, 0.1121], ["Ga", 0.0, 0.0, 0.1121], ["Ga", 0.1667, 0.3333, 0.1121], ["Ga", 0.3333, 0.6667, 0.1121], ["Ga", 0.3333, 0.1667, 0.1121], ["Ga", 0.5, 0.5, 0.1121], ["Ga", 0.6667, 0.8333, 0.1121], ["Ga", 0.5, 0.0, 0.1121], ["Ga", 0.6667, 0.3333, 0.1121], ["Ga", 0.8333, 0.6667, 0.1121], ["Ga", 0.8333, 0.1667, 0.1121], ["N", 0.1667, 0.6667, 0.1259], ["N", 0.3333, 1.0, 0.1259], ["N", 0.1667, 0.1667, 0.1259], ["N", 0.3333, 0.5, 0.1259], ["N", 0.5, 0.8333, 0.1259], ["N", 0.5, 0.3333, 0.1259], ["N", 0.6667, 0.6667, 0.1259], ["N", 0.8333, 1.0, 0.1259], ["N", 0.6667, 0.1667, 0.1259], ["N", 0.8333, 0.5, 0.1259], ["N", 0.0, 0.8333, 0.1259], ["N", 1.0, 0.3333, 0.1259], ["Ga", 0.1667, 0.6667, 0.1681], ["Ga", 0.3333, 1.0, 0.1681], ["Ga", 0.1667, 0.1667, 0.1681], ["Ga", 0.3333, 0.5, 0.1681], ["Ga", 0.5, 0.8333, 0.1681], ["Ga", 0.5, 0.3333, 0.1681], ["Ga", 0.6667, 0.6667, 0.1681], ["Ga", 0.8333, 1.0, 0.1681], ["Ga", 0.6667, 0.1667, 0.1681], ["Ga", 0.8333, 0.5, 0.1681], ["Ga", 0.0, 0.8333, 0.1681], ["Ga", 1.0, 0.3333, 0.1681], ["N", 0.0, 0.5, 0.1819], ["N", 0.1667, 0.8333, 0.1819], ["N", 0.0, 0.0, 0.1819], ["N", 0.1667, 0.3333, 0.1819], ["N", 0.3333, 0.6667, 0.1819], ["N", 0.3333, 0.1667, 0.1819], ["N", 0.5, 0.5, 0.1819], ["N", 0.6667, 0.8333, 0.1819], ["N", 0.5, 0.0, 0.1819], ["N", 0.6667, 0.3333, 0.1819], ["N", 0.8333, 0.6667, 0.1819], ["N", 0.8333, 0.1667, 0.1819], ["Ga", 0.0, 0.5, 0.2242], ["Ga", 0.1667, 0.8333, 0.2242], ["Ga", 0.0, 0.0, 0.2242], ["Ga", 0.1667, 0.3333, 0.2242], ["Ga", 0.3333, 0.6667, 0.2242], ["Ga", 0.3333, 0.1667, 0.2242], ["Ga", 0.5, 0.5, 0.2242], ["Ga", 0.6667, 0.8333, 0.2242], ["Ga", 0.5, 0.0, 0.2242], ["Ga", 0.6667, 0.3333, 0.2242], ["Ga", 0.8333, 0.6667, 0.2242], ["Ga", 0.8333, 0.1667, 0.2242], ["N", 0.1667, 0.6667, 0.238], ["N", 0.3333, 1.0, 0.238], ["N", 0.1667, 0.1667, 0.238], ["N", 0.3333, 0.5, 0.238], ["N", 0.5, 0.8333, 0.238], ["N", 0.5, 0.3333, 0.238], ["N", 0.6667, 0.6667, 0.238], ["N", 0.8333, 1.0, 0.238], ["N", 0.6667, 0.1667, 0.238], ["N", 0.8333, 0.5, 0.238], ["N", 0.0, 0.8333, 0.238], ["N", 1.0, 0.3333, 0.238], ["H", 0.3333, 1.0, 0.26], ["H", 0.1667, 0.1667, 0.26], ["H", 0.3333, 0.5, 0.26], ["H", 0.5, 0.8333, 0.26], ["H", 0.6667, 0.6667, 0.26], ["H", 0.6667, 0.1667, 0.26], ["H", 0.8333, 0.5, 0.26], ["H", 0.0, 0.8333, 0.26], ["H", 1.0, 0.3333, 0.26], ["O", 0.0282, 0.3617, 0.6923], ["O", 0.539, 0.3904, 0.6929], ["O", 0.1764, 0.8402, 0.958], ["O", 0.301, 0.3162, 0.7493], ["O", 0.3042, 0.5227, 0.6959], ["O", 0.3056, 0.5286, 0.7893], ["O", 0.1845, 0.6385, 0.7456], ["O", 0.7258, 0.307, 0.9069], ["O", 0.5746, 0.7795, 0.8525], ["Ga", 0.0973, 0.719, 0.883], ["Dy", 0.1918, 0.3977, 0.8709], ["O", 0.8333, 0.6751, 0.6465], ["Ga", 0.6133, 0.9319, 0.8281], ["O", 0.7167, 0.3274, 0.8431], ["O", 0.7954, 0.0586, 0.8211], ["Dy", 0.7415, 0.4781, 0.9352], ["O", 0.9686, 0.6321, 0.8527], ["Dy", 0.8909, 0.4243, 0.8758], ["Dy", 0.506, 0.1732, 0.6832], ["O", 0.2937, 0.0039, 0.6969], ["O", 0.331, 0.6767, 0.6464], ["O", 0.8433, 0.5262, 0.689], ["Dy", 0.2746, 0.3128, 0.7972], ["Dy", 0.5023, 0.1264, 0.7741], ["Dy", 0.7918, 0.5746, 0.7997], ["O", 0.6478, 0.2989, 0.9622], ["O", 0.8932, 0.0607, 0.6953], ["O", 0.7155, 0.1813, 0.7716], ["O", 0.5256, 0.8306, 0.7957], ["Dy", 0.0003, 0.171, 0.9315], ["O", 0.9636, 0.4932, 0.9612], ["Dy", 0.2982, 0.8218, 0.7153], ["O", 0.4349, 0.0079, 0.9107], ["Ga", 0.1693, 0.5327, 0.6707], ["Dy", 0.5545, 0.4463, 0.74], ["O", 0.9804, 0.3409, 0.7503], ["O", 0.6689, 0.5927, 0.8373], ["O", 0.8296, 0.1361, 0.9612], ["Dy", 0.8084, 0.135, 0.7305], ["O", 0.0034, 0.0007, 0.958], ["O", 0.1182, 0.6527, 0.693], ["O", 0.3367, 0.1686, 0.6474], ["Dy", 0.2173, 0.4546, 0.7396], ["O", 0.5952, 0.474, 0.8992], ["O", 0.5054, 0.4834, 0.9582], ["Dy", 0.862, 0.8024, 0.7401], ["O", 0.2258, 0.66, 0.8904], ["O", 0.0155, 0.3501, 0.9027], ["O", 0.4648, 0.2096, 0.7366], ["Dy", 0.2831, 0.996, 0.8407], ["O", 0.5352, 0.5114, 0.644], ["Dy", 0.9399, 0.9885, 0.8023], ["O", 0.1392, 0.843, 0.6469], ["O", 0.501, 0.6169, 0.7488], ["Dy", 0.13, 0.5246, 0.9341], ["O", 0.8906, 0.8653, 0.8953], ["Ga", 0.3438, 0.9878, 0.9446], ["Ga", 0.5863, 0.7635, 0.7235], ["Dy", 0.3534, 0.3842, 0.6712], ["O", 0.8739, 0.1795, 0.6441], ["O", 0.4117, 0.1892, 0.8715], ["O", 0.0547, 0.2139, 0.7964], ["O", 0.7016, 0.204, 0.7016], ["Ga", 0.9973, 0.6965, 0.6715], ["O", 0.1397, 0.1683, 0.8941], ["Dy", 0.5922, 0.1529, 0.874], ["O", 0.335, 0.1489, 0.9547], ["O", 0.3789, 0.1657, 0.8093], ["O", 0.3367, 0.6413, 0.9582], ["O", 0.7997, 0.5719, 0.7505], ["Dy", 0.5259, 0.3653, 0.84], ["O", 0.8271, 0.676, 0.9603], ["Dy", 0.5461, 0.646, 0.8012], ["O", 0.2136, 0.7731, 0.8222], ["Ga", 0.0673, 0.594, 0.8254], ["O", 0.5551, 0.7233, 0.9131], ["O", 0.7895, 0.7643, 0.7888], ["O", 0.0226, 0.0225, 0.6456], ["Ga", 0.0245, 0.1961, 0.6704], ["O", 0.4949, 0.8349, 0.7006], ["Dy", 0.9913, 0.8251, 0.9343], ["O", 0.1685, 0.3481, 0.6453], ["Dy", 0.8442, 0.3335, 0.6674], ["O", 0.0467, 0.4294, 0.8416], ["Dy", 0.2231, 0.1048, 0.7316], ["O", 0.6733, 0.0312, 0.8963], ["O", 0.023, 0.5211, 0.6443], ["Dy", 0.8282, 0.869, 0.6713], ["O", 0.3473, 0.4013, 0.8411], ["Ga", 0.0511, 0.9923, 0.8766], ["O", 0.6635, 0.3393, 0.6462], ["O", 0.4989, 0.9975, 0.6484], ["Dy", 0.6607, 0.1275, 0.9373], ["Dy", 0.309, 0.7377, 0.7846], ["O", 0.0456, 0.9794, 0.7604], ["O", 0.1581, 0.9049, 0.8871], ["Dy", 0.4724, 0.834, 0.8894], ["Dy", 0.3822, 0.2867, 0.9123], ["O", 0.1798, 0.177, 0.6905], ["O", 0.1376, 0.3387, 0.9588], ["O", 0.4847, 0.978, 0.9644], ["O", 0.4817, 0.9734, 0.8451], ["Ga", 0.1732, 0.0136, 0.6668], ["O", 0.3165, 0.4478, 0.9103], ["O", 0.0761, 0.9955, 0.8376], ["O", 0.9607, 0.5215, 0.7928], ["O", 0.7357, 0.9122, 0.7422], ["O", 0.5605, 0.4401, 0.79], ["Dy", 0.6814, 0.691, 0.8794], ["Dy", 0.9023, 0.2844, 0.7986], ["Ga", 0.6834, 0.5091, 0.6664], ["O", 0.3546, 0.9223, 0.7579], ["O", 0.9573, 0.6102, 0.9101], ["O", 0.6487, 0.8363, 0.6444], ["Ga", 0.4418, 0.5802, 0.9366], ["Dy", 0.9574, 0.5165, 0.7329], ["O", 0.9982, 0.8429, 0.6959], ["Ga", 0.4946, 0.8342, 0.66], ["O", 0.6955, 0.7061, 0.703]]}, "definitions": "The barrier for holes is the channel's valence edge less the insulator's, and that for electrons is the insulator's conduction edge less the channel's. By our own rule, the glass's valence edge passes over one filled level for every 20 anions, which in oxides usually puts it 0.2 to 0.7 eV under the highest, and with nitrogen can put it further. Its conduction edge passes over up to as many empty levels that are spread over fewer than ten atoms.", "notes_on_the_results": {"known_limit": "Against 12 measured cases on GaN and SiC, ten of this method's conduction edges were within about 0.8 eV, as often high as low. MgO's was about 3 eV too low, and that of an oxide of Al and Ti 1.5 eV too high. So a change in the barrier for electrons between insulators was no better than predicting none. Where our DFT code holds a lanthanide's 4f shell in the core, it uses pslibrary's PAW files with an added f projector. That projector was set by agreement with VASP, so a repeat in VASP isn't wholly independent. "}, "run_times": ["r²SCAN and HSE06 on the channel's crystal in our DFT code (4 atoms): 11 s on 16 vCPUs (Intel Xeon).", "melt, quench and vibrations of the glass with PET-MAD, 6 runs (100 atoms): 1,215 to 1,821 s each on 4 vCPUs (AMD EPYC, Intel Xeon).", "r²SCAN relaxation of the glass in our DFT code, 6 runs (100 atoms): 254 to 564 s each on 16 vCPUs (AMD EPYC, Intel Xeon).", "levels of the glass in our DFT code, once with HSE06 and twice with dielectric-dependent PBE0, 6 runs (100 atoms): 234 to 419 s each on 16 vCPUs (AMD EPYC).", "melt and quench of the insulator on the channel with PET-MAD, 10 runs (287 atoms): 783 to 1,581 s each on 16 vCPUs (AMD EPYC, Intel Xeon).", "r²SCAN relaxation of the stack in our DFT code, 10 runs (377 atoms): 575 to 820 s each on 16 vCPUs (AMD EPYC, Intel Xeon)."]}